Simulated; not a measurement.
{"formula": "HgZn2Te3", "space_group": "Cc", "property": "point defect", "of": {"defect": "N on Te's site", "site": ["Te", "4a", 0.1344, 0.2604, 0.871]}, "method": {"name": "r²SCAN+rVV10 supercell at one k-point, searched from several starting structures in PBEsol, corrected for its size, and set against HSE06's band edges", "program": "VASP 6.6.1, with our DFT code for the band edges and the permittivity, and pydefect 0.10.1 for the correction", "known_error": "Twenty-four acceptors' levels were 0.26 eV from measured ones on average, and mostly too deep; formation energies were 0.5 eV off for Schottky and Frenkel pairs, nearly all in halides, and a like calculation of neutral oxygen vacancies was 0.8 eV off."}, "notes": ["N₂ is taken as no richer than at 1000 K and 1 bar, and all else is at 0 K.", "Only the nearest neighbours are listed, so longer bonds may be left out.", "The remaining notes are on the crystal's structure and ground state.", "Without spin–orbit coupling, a narrow gap in r²SCAN+rVV10 of a compound of Sb, Te, Hg or Tl can be too wide as well as too narrow.", "With spin–orbit coupling a gap in r²SCAN+rVV10 is usually too narrow, so it needn't be nearer the real one than the gap without."], "caution": "Some of these results are doubtful; see the notes after them.", "values": {"host_band_gap_eV": 1.44, "stable_charges": [0, -1], "transition_levels": [{"charges": "0/-1", "above_valence_band_eV": 0.03, "below_conduction_band_eV": 1.41, "kind": "shallow acceptor"}], "formation_energy_with_fermi_level_at_valence_band_top_eV": {"0": 3.56, "-1": 3.58}, "formation_energy_with_fermi_level_in_mid_gap_eV": 2.87, "growth_for_these_energies": {"favours_the_defect": "most", "chemical_potentials_from_elements_at_0_K_eV": {"N": -1.03, "Te": -0.32}, "in_equilibrium_with": ["elemental Hg", "N₂ gas at 1000 K and 1 bar", "solid HgTe from the Materials Project"]}}, "structure": {"cell": {"a": 7.609, "b": 13.22, "c": 7.603, "beta": 109.23}, "sites": [["Hg", "4a", 0, 0.0868, 0], ["Zn", "4a", 0.0021, 0.2538, 0.5027], ["Zn", "4a", 0.0018, 0.417, 0.0013], ["Te", "4a", 0.1088, 0.418, 0.3689], ["Te", "4a", 0.1344, 0.2604, 0.871], ["Te", "4a", 0.1372, 0.0925, 0.3911]], "relaxed_in": "r²SCAN+rVV10", "starting_structure": "a calculated one from the Alexandria database"}, "ground_state": {"method": "r²SCAN+rVV10", "program": "our DFT code", "energy_above_hull_meV_per_atom": 4, "magnetic_order": "none"}, "notes_on_the_results": {"notes": ["Charges from +1 to −1 were calculated, in a supercell of 48 atoms whose images lie 11.6 Å apart. There, at one mean-value k-point, away from Γ, VASP relaxed eleven defect structures with PBEsol, and then, with r²SCAN+rVV10, the best at each charge that the defect held. A relaxation stops, often at its first step in the second functional, once it is predicted to gain under 4 meV more in the first or 8 meV in the second, and that gain is counted. One that runs out of steps may have up to 50 meV left. The size correction (after Kumagai and Oba) uses a static permittivity of 13.3 to 13.6 by axis. Of three sites it is on the one that is lowest at a charge of −1, by 0.04 and 0.16 eV in PBEsol. Its other charges were started only there, and on another site its levels may differ.", "Aligned by the mean electrostatic potential, HSE06's valence-band top lies 0.23 eV below r²SCAN+rVV10's, and its conduction-band bottom 0.23 eV above r²SCAN+rVV10's, whose gap is 0.97 eV with the supercell's settings. These values leave out spin–orbit coupling, which narrows the ground state's gap by 0.26 eV. Unless it is said below, a deep level stays put while those edges move, so its depth changes by that edge's shift.", "The level (0/−1) is shallow: no deeper state of its hole was found by a search that began in PBEsol, and a hydrogen-like model with a calculated band mass of 0.38 free-electron masses binds it by roughly 0.029 eV.", "At a charge of −1, it has 3 Zn at 1.97 Å and 1 Hg at 2.25 Å, where Te had 3 Zn at 2.64 Å and 1 Hg at 2.82 Å.", "These energies put the crystal 4 meV per atom above its competing phases of other formulas, which is within the functional's error, so it is taken as level with them, which narrows the chemical potentials' range or fixes them.", "With the Fermi level at the valence-band top, the formation energy is 4.64 eV at a charge of +1. By these runs that charge is never stable, and in a larger cell the defect may not keep it."]}, "run_times": {"this_property": ["Our DFT code, r²SCAN single point, 2 runs (12 atoms): 9 s (3×3×3 k-mesh) and 48 s (5×5×5 k-mesh) on 4 vCPUs.", "Our DFT code, r²SCAN single point with band energies (12 atoms, 4×4×4 k-mesh, bands at 94 k-points): 43 s on 4 vCPUs (Intel Xeon 6975P-C).", "Our DFT code, r²SCAN single point with band energies (12 atoms, 4×4×4 k-mesh, bands at 5 k-points): 3 s on one H100 GPU.", "Our DFT code, HSE06 single point (12 atoms, 36 k-points): 3.5 min on 16 vCPUs (Intel Xeon).", "Our DFT code, r²SCAN single point with band energies (12 atoms, 4×4×4 k-mesh, bands at 4 k-points): 14 s on 4 vCPUs (AMD EPYC 9R45).", "Our DFT code, r²SCAN DFPT Γ-point phonons, permittivity and Born charges with their ground state (12 atoms, 4×4×4 k-mesh, further k-points of its own for the field's response): 18 min on 4 vCPUs (Intel Xeon 6975P-C).", "pydefect, finite-size charge corrections, 10 runs: 2 s each on 4 vCPUs (AMD EPYC), summing to 20 s.", "Its runs, timed or not, include those on the perfect crystal, and any on an element, but not those behind its hull of competing phases."]}}